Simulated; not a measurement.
{"formula": "Ag2Au", "space_group": "Cmcm", "property": "relaxed structure and formation energy", "method": {"name": "r²SCAN", "program": "dft", "known_error": "On alloys and other crystals with few anions or none in our tests, it missed measured formation enthalpies by 0.05 eV per atom and volumes by 1.5% on average. Its competing phases and elements may have used any of our builds. Put on one zero, their energies agreed within 0.13 meV per atom in nine of ten, but about one magnetic run in fifty ended in another state."}, "notes": ["A learned potential took the relaxation's first steps, and DFT finished it. No distortion of lower symmetry was looked for, except any that an order of spins or orbitals brings, so the crystal may be unstable against one.", "The values with spin–orbit coupling rest on a further run, with no atom moved. All the others leave it out.", "The hull is built from a list of measured and predicted phases of these elements, in the same method. Most of those were relaxed by a learned potential and then loosely by DFT, which in a few left the potential's cell as it was.", "In our tests the cohesive energies of 22 transition metals missed by 0.4 eV per atom on average, and a compound carries its elements' errors in proportion.", "The states at the Fermi level are averaged over about 0.1 eV.", "The formation energy is relative to fcc Ag and fcc Au."], "structure": {"cell": {"a": 8.68, "b": 5.026, "c": 4.786}, "sites": [["Ag", "8g", 0.1663, 0.1661, 0.25], ["Au", "4c", 0, 0.6653, 0.25]], "relaxed_in": "r²SCAN", "before_relaxation": {"source": "a calculated one from the Alexandria database", "space_group": "Cmcm", "cell": {"a": 8.777, "b": 5.063, "c": 4.856}, "sites": [["Ag", "8g", 0.1661, 0.1666, 0.25], ["Au", "4c", 0, 0.6663, 0.25]]}}, "values": {"formation_energy_eV_per_atom": -0.059, "energy_above_hull_meV_per_atom": 7, "cohesive_energy_eV_per_atom": 3.11, "band_gap_eV": 0.0, "states_at_fermi_level_per_eV_per_atom": 0.27, "unenhanced_sommerfeld_coefficient_mJ_per_K2_per_mol_of_atoms": 0.64, "density_g_per_cm3": 13.13, "volume_Å3_per_atom": 17.4, "magnetic_order": "none", "formation_energy_with_spin_orbit_eV_per_atom": -0.056, "band_gap_with_spin_orbit_eV": 0.0, "states_at_fermi_level_with_spin_orbit_per_eV_per_atom": 0.28, "dimensions_of_bonding": 3, "is_polar": false, "nearest_neighbours_Å": {"Ag–Ag": 2.89, "Ag–Au": 2.89}, "neighbours": {"Ag": "7 Ag (1 at 2.89, 2 at 2.90 and 4 at 2.92 Å) and 5 Au (1 at 2.89, 2 at 2.90 and 2 at 2.92 Å) [anticuboctahedron]", "Au": "10 Ag (2 at 2.89, 4 at 2.90 and 4 at 2.92 Å) and 2 Au at 2.91 Å [anticuboctahedron]"}, "lowest_mixture_of_other_formulas": [{"formula": "Ag3Au", "space_group": "Pm-3m", "share_of_atoms": 0.533, "formation_energy_eV_per_atom": -0.059, "structure_is_from": "the Materials Project"}, {"formula": "Ag4Au3", "space_group": "Immm", "share_of_atoms": 0.467, "formation_energy_eV_per_atom": -0.074, "structure_is_from": "Alexandria"}], "energy_above_that_mixture_meV_per_atom": 7}, "notes_on_the_results": {"notes": ["Another structure of this formula, one from Alexandria in space group Immm, lies 6 meV per atom below the crystal. That structure has a formation energy of −0.065 eV per atom and 17.3 Å³ per atom, and is listed with 3 atoms in its primitive cell. On its own mesh of k-points, that structure's gap is zero in r²SCAN.", "No lower state came from starting with parallel spins."]}, "run_times": {"relaxation_and_ground_state": ["The learned potential PET-MAD, first guess at the structure, which DFT may not use (6 atoms): 10 s on 4 vCPUs (AMD EPYC).", "r²SCAN single point, 5 runs (6 atoms): from 5 s (300 k-points, light settings) to 11 s (900 k-points) on 4 vCPUs (AMD EPYC), summing to 38 s.", "r²SCAN relaxation (6 atoms, 360 k-points, 5 steps): 13 s on 4 vCPUs (Intel Xeon).", "r²SCAN relaxation (6 atoms, 900 k-points, 5 steps): 9 s on 16 vCPUs (Intel Xeon).", "r²SCAN single point with band energies (6 atoms, 384 k-points, bands at 335 k-points): 7 s on 16 vCPUs (AMD EPYC).", "r²SCAN single point with density of states (6 atoms, 180 k-points, 1,440-point k-mesh for the density of states): 19 s on 4 vCPUs (AMD EPYC).", "r²SCAN+SOC single point with density of states (6 atoms, 180 k-points, 1,440-point k-mesh for the density of states): 15 s on 16 vCPUs (AMD EPYC).", "Together these used 14 vCPU-minutes."]}}